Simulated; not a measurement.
{"formula": "Ca2Sn2Se5", "space_group": "Cmc2_1", "property": "electric field gradients and quadrupole couplings", "method": {"name": "r²SCAN+rVV10", "program": "dft", "known_error": "In our tests on 74 crystals, 83 quadrupole couplings of various elements lay typically 10% from the measured ones, and within 25% four times in five, though small ones can be far off."}, "notes": ["The gradients are for atoms at rest. Vzz is the tensor's principal value of largest size. A coupling is the size of eQVzz/h, for the isotope's tabulated quadrupole moment Q (Stone, IAEA, INDC(NDS)-0833, 2021). A site's number counts its element's sites in the structure's order.", "Spin–orbit coupling is left out, which can move the gradients at and beside Sn. In our tests it moved some heavy elements' by next to nothing, and Bi's in Bi₂Se₃ by over half."], "caution": "The crystal's structure or ground state is in some doubt; see the notes after the results.", "values": {"sites": {"Ca1": {"Vzz_1e21_V_per_m2": 1.89, "asymmetry": 0.54, "Vzz_axis": "at 70° to its shortest bond (to Se)", "isotope": "43Ca", "quadrupole_coupling_size_MHz": 1.86, "highest_NQR_line_MHz": 0.387}, "Ca2": {"Vzz_1e21_V_per_m2": -1.8, "asymmetry": 0.59, "Vzz_axis": "along a", "isotope": "43Ca", "quadrupole_coupling_size_MHz": 1.77, "highest_NQR_line_MHz": 0.366}, "Sn1": {"Vzz_1e21_V_per_m2": -7.13, "asymmetry": 0.2}, "Sn2": {"Vzz_1e21_V_per_m2": 6.24, "asymmetry": 0.77}, "Se1": {"Vzz_1e21_V_per_m2": -32.4, "asymmetry": 0.44}, "Se2": {"Vzz_1e21_V_per_m2": -13.7, "asymmetry": 0.1}, "Se3": {"Vzz_1e21_V_per_m2": 30.9, "asymmetry": 0.26}, "Se4": {"Vzz_1e21_V_per_m2": 12.9, "asymmetry": 0.29}, "Se5": {"Vzz_1e21_V_per_m2": 31.8, "asymmetry": 0.01}}}, "structure": {"cell": {"a": 4.035, "b": 19.067, "c": 12.669}, "sites": [["Ca", "4a", 0, 0.1253, 0], ["Ca", "4a", 0, 0.1376, 0.3435], ["Sn", "4a", 0, 0.2086, 0.6357], ["Sn", "4a", 0, 0.4529, 0.2449], ["Se", "4a", 0, 0.0281, 0.6182], ["Se", "4a", 0, 0.2833, 0.9807], ["Se", "4a", 0, 0.334, 0.3321], ["Se", "4a", 0, 0.3507, 0.6672], ["Se", "4a", 0, 0.4732, 0.9068]], "relaxed_in": "r²SCAN+rVV10", "starting_structure": "a calculated one from the Open Quantum Materials Database"}, "ground_state": {"method": "r²SCAN+rVV10", "program": "dft", "energy_above_hull_meV_per_atom": 96, "magnetic_order": "none"}, "notes_on_the_results": {"notes": ["The remaining notes are on the crystal's structure and ground state.", "In r²SCAN+rVV10, a gap as narrow as this crystal's is often half the real one, or less."]}, "run_times": {"this_property": ["r²SCAN+rVV10 single point with electric field gradients (18 atoms, 80 k-points): 14 s on 16 vCPUs (AMD EPYC)."]}}